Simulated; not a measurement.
{"formula": "Fe2Ni8Pd", "space_group": "C2/m", "property": "relaxed structure and formation energy", "method": {"name": "r²SCAN", "program": "dft", "known_error": "On magnetic metals in our tests, it missed measured formation enthalpies by 0.08 eV per atom and volumes by 2% on average. Its competing phases and elements may have used any of our builds. Put on one zero, their energies agreed within 0.13 meV per atom in nine of ten, but about one magnetic run in fifty ended in another state."}, "notes": ["A learned potential took the relaxation's first steps, and DFT finished it. No distortion of lower symmetry was looked for, except any that an order of spins or orbitals brings, so the crystal may be unstable against one.", "The hull is built from a list of measured and predicted phases of these elements, in the same method. Most of those were relaxed by a learned potential and then loosely by DFT, which in a few left the potential's cell as it was.", "In our tests the cohesive energies of 22 transition metals missed by 0.4 eV per atom on average, and a compound carries its elements' errors in proportion.", "The states at the Fermi level are averaged over about 0.1 eV.", "A label such as Ni1 counts that element's sites, in the structure's order.", "The formation energy is relative to ferromagnetic bcc Fe, ferromagnetic fcc Ni and fcc Pd (ferromagnetic in r²SCAN, unlike the real metal; the moments lower that metal by about 10 meV per Pd atom).", "Our list of phases has no other structure of this formula, so none was compared.", "r²SCAN puts the magnetic metals Cr, Fe and Co too low in energy beside many of their compounds, so one that has been made can seem unstable, most of all where that element is among its competing phases. In our tests, the formation energies of CoSb, Co₂P, Zr₂Co, HfCo₂, FeGe, FeSi and Cr₃Si lay about 0.1 to 0.2 eV per atom above measured ones, but those of Pt's alloys with Cr or Fe (CrPt₃, FePt, FePt₃ and Fe₃Pt) lay about as far below.", "r²SCAN can give a metal moments that are too large, or that the real one lacks, and can choose the wrong order."], "values": {"formation_energy_eV_per_atom": -0.043, "energy_above_hull_meV_per_atom": 60, "cohesive_energy_eV_per_atom": 4.65, "band_gap_eV": 0.0, "states_at_fermi_level_per_eV_per_atom": 0.83, "unenhanced_sommerfeld_coefficient_mJ_per_K2_per_mol_of_atoms": 1.96, "density_g_per_cm3": 9.25, "volume_Å3_per_atom": 11.22, "magnetic_order": "ferromagnetic", "kind_of_order_is_decided_in_this_method": true, "net_moment_μB_per_formula_unit": 12.01, "dimensions_of_bonding": 3, "is_polar": false, "nearest_neighbours_Å": {"Fe–Ni": 2.43, "Ni–Ni": 2.44, "Ni–Pd": 2.53}, "neighbours": {"Fe": "10 Ni at 2.43 to 2.55 Å and 2 Fe at 2.63 Å [cuboctahedron]", "Ni1": "8 Ni at 2.47 to 2.55 Å, 3 Fe (2 at 2.48 and 1 at 2.55 Å) and 1 Pd at 2.55 Å [cuboctahedron]", "Ni2": "3 Fe (2 at 2.46 and 1 at 2.47 Å), 8 Ni at 2.46 to 2.56 Å and 1 Pd at 2.53 Å [cuboctahedron]", "Ni3": "3 Fe (2 at 2.44 and 1 at 2.48 Å), 7 Ni at 2.46 to 2.64 Å and 2 Pd at 2.57 Å [cuboctahedron]", "Ni4": "1 Fe at 2.43 Å, 9 Ni at 2.44 to 2.64 Å and 2 Pd at 2.56 Å [cuboctahedron]", "Pd": "12 Ni at 2.53 to 2.57 Å [cuboctahedron]"}, "shortest_distances_of_other_pairs_Å": {"Fe–Pd": 3.52, "Pd–Pd": 3.54}, "lowest_mixture_of_other_formulas": [{"formula": "FeNi3", "space_group": "Pm-3m", "share_of_atoms": 0.455, "formation_energy_eV_per_atom": -0.13, "structure_is_from": "the Materials Project"}, {"formula": "FeNi8", "space_group": "I4/mmm", "share_of_atoms": 0.409, "formation_energy_eV_per_atom": -0.06, "structure_is_from": "Alexandria"}, {"formula": "FeNiPd4", "space_group": "Cmmm", "share_of_atoms": 0.136, "formation_energy_eV_per_atom": -0.137, "structure_is_by_analogy": true}], "energy_above_that_mixture_meV_per_atom": 60}, "structure": {"cell": {"a": 12.793, "b": 3.543, "c": 5.665, "beta": 106.05}, "sites": [["Fe", "4i", 0.2743, 0, 0.3522], ["Ni", "4i", 0.0934, 0, 0.4608], ["Ni", "4i", 0.1828, 0, 0.9073], ["Ni", "4i", 0.3574, 0, 0.8033], ["Ni", "4i", 0.4534, 0, 0.281], ["Pd", "2a", 0, 0, 0]], "relaxed_in": "r²SCAN", "before_relaxation": {"source": "a calculated one from the Alexandria database", "space_group": "C2/m", "cell": {"a": 12.921, "b": 3.572, "c": 5.702, "beta": 105.76}, "sites": [["Fe", "4i", 0.2737, 0, 0.354], ["Ni", "4i", 0.0939, 0, 0.4611], ["Ni", "4i", 0.1836, 0, 0.9071], ["Ni", "4i", 0.3575, 0, 0.8046], ["Ni", "4i", 0.4528, 0, 0.2809], ["Pd", "2a", 0, 0, 0]]}}, "run_times": {"relaxation_and_ground_state": ["The learned potential PET-OMat, first guess at the structure, which DFT may not use (11 atoms): 12 s on 4 vCPUs (Intel Xeon).", "r²SCAN single point, 2 runs (11 atoms): 25 s (80 k-points, spin-polarised) and 36 s (392 k-points, light settings) on 4 vCPUs (Intel Xeon).", "r²SCAN single point, 21 runs (spin-polarised): from 10 s (11 atoms, 392 k-points, light settings) to 4.1 min (44 atoms, 192 k-points) on 16 vCPUs, summing to 14 min.", "r²SCAN relaxation, 4 runs (spin-polarised): from 41 s (11 atoms, 336 k-points, 5 steps) to 2.7 min (44 atoms, 80 k-points, 4 steps) on 16 vCPUs (Intel Xeon), summing to 6.7 min.", "r²SCAN single point with band energies, 2 runs (11 atoms, 800 k-points, bands at 241 k-points, spin-polarised): 27 to 50 s each on 16 vCPUs.", "Together these used 6.0 vCPU-hours."]}}